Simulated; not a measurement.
{"formula": "CeAc2UO8", "space_group": "P2/m", "property": "spin–orbit splittings at the band edges", "method": {"name": "r²SCAN with spin–orbit coupling", "program": "dft", "known_error": "In our tests on 11 semiconductors with no atom heavier than tellurium, r²SCAN's split-off energies were typically 5% under the measured ones (in Carrier and Wei, arXiv:cond-mat/0403409), while its gaps are usually too narrow, and its spin splittings have had only one test against measurement (Sakano et al., arXiv:1205.3005)."}, "notes": ["The bands, and so the gap, were made self-consistent with spin–orbit coupling, with no atom moved.", "The crystal has an inversion, which with time reversal keeps every level twofold, so no band's spins are split.", "Coordinates of k are in the reciprocal axes of the conventional cell.", "The remaining notes are on the crystal's structure and ground state.", "Where empty 5f levels set the gap, that in r²SCAN can be far narrower than a hybrid functional's, and we haven't tested it against measurement.", "With spin–orbit coupling a gap in r²SCAN is usually too narrow, so it needn't be nearer the real one than the gap without."], "values": {"r²SCAN_gap_without_the_coupling_eV": 1.81, "r²SCAN_gap_with_the_coupling_eV": 1.69, "valence_top_at": "Γ", "conduction_bottom_at": "zone-boundary point k = (0.5, 0, −0.5)", "valence_spin_splitting_meV": 0, "valence_spin_splitting_coefficient_α_eV_Å": 0, "conduction_spin_splitting_meV": 0, "conduction_spin_splitting_coefficient_α_eV_Å": 0}, "structure": {"cell": {"a": 4.013, "b": 7.806, "c": 5.765, "beta": 94.57}, "sites": [["Ce", "1a", 0, 0, 0], ["Ac", "2l", 0.5, 0.2523, 0.5], ["U", "1b", 0, 0.5, 0], ["O", "2m", 0.4569, 0, 0.231], ["O", "2n", 0.4404, 0.5, 0.2116], ["O", "4o", 0.0369, 0.2731, 0.7795]], "relaxed_in": "r²SCAN", "starting_structure": "a calculated one from the Alexandria database"}, "ground_state": {"method": "r²SCAN", "program": "dft", "energy_above_hull_meV_per_atom": 39, "magnetic_order": "none"}, "notes_on_the_results": {"notes": ["Without the coupling, neither edge is a threefold level that lies clear of the other bands, so no split-off energy is given."]}, "run_times": {"this_property": ["r²SCAN+SOC single point with band energies (12 atoms, 48 k-points, with a search for the band edges over many further k-points): 3.2 min on 16 vCPUs (Intel Xeon)."]}}